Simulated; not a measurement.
{"formula": "Mg2PtSi", "space_group": "P6_3/mmc", "property": "phonon spectrum", "method": {"name": "harmonic phonons by finite displacements in r²SCAN", "program": "The DFT code for the forces and phonopy 4.13 for the interpolation, with our own scripts for the force constants and sums", "known_error": "In our tests on crystals that r²SCAN makes metals without moments, the entropy at 298 K was typically 2% from the measured one and at worst 13% too low (13 crystals), the highest optical frequency at Γ, without any longitudinal shift, typically 4% and at worst 14% (14), and the zone's boundary wasn't tested."}, "notes": ["The force constants are from frozen waves at 8 distinct wavevectors, on a superlattice that is at least 17 Å across.", "The electrons are smeared by 0.15 eV, which weakens any anomaly that comes from the Fermi surface.", "The sums over the modes are given whether or not the crystal survives to each temperature, and leave out anharmonicity, thermal expansion and the electrons' part.", "The k-points can move a metal's low modes far: in our tests a denser mesh raised one by half in one metal, and made a large imaginary one real in another.", "An instability that the Fermi surface causes between the calculated wavevectors could be missed, as could a weak one to a uniform strain.", "The Debye temperature is that of a Debye spectrum with the same mean frequency, and can lie far from the usual one, which rests on the sound waves.", "The dispersion's lines are in the reciprocal axes of the conventional cell, and run from Γ up to the wave that doubles the primitive cell. A point with * is interpolated, which is least sure for the lowest branches, and can make a real mode imaginary.", "The values leave out spin–orbit coupling."], "values": {"has_imaginary_modes": false, "highest_frequency_cm-1": 415, "optical_frequencies_at_gamma_cm-1": [77, 77, 102, 145, 163, 184, 184, 184, 184, 233, 254, 254, 264, 280, 280, 298, 313, 313, 329, 329, 337], "frequencies_at_zone_boundary_cm-1": {"A": [54, 54, 54, 54, 80, 80, 171, 171, 184, 184, 184, 184, 242, 242, 266, 266, 266, 266, 321, 321, 322, 322, 322, 322], "L": [87, 87, 90, 90, 116, 116, 132, 132, 156, 156, 172, 172, 237, 237, 276, 276, 288, 288, 325, 325, 351, 351, 400, 400], "M": [89, 90, 91, 91, 111, 116, 118, 125, 150, 163, 180, 204, 204, 248, 261, 290, 292, 294, 299, 339, 344, 359, 382, 415]}, "dispersion_cm-1": {"(ζ, 0, 0)": {"ζ = 0": [0, 0, 0, 77, 77, 102, 145, 163, 184, 184, 184, 184, 233, 254, 254, 264, 280, 280, 298, 313, 313, 329, 329, 337], "ζ = 1/8*": [34, 34, 62, 80, 86, 98, 131, 166, 180, 180, 188, 194, 219, 247, 257, 264, 282, 290, 304, 316, 319, 329, 335, 345], "ζ = 1/4": [60, 61, 87, 90, 98, 104, 119, 169, 172, 173, 176, 189, 219, 247, 259, 268, 287, 299, 301, 325, 330, 346, 352, 365], "ζ = 3/8*": [78, 81, 89, 92, 113, 114, 115, 142, 156, 166, 183, 188, 216, 249, 260, 281, 292, 295, 303, 335, 341, 356, 371, 399], "ζ = 1/2": [89, 90, 91, 91, 111, 116, 118, 125, 150, 163, 180, 204, 204, 248, 261, 290, 292, 294, 299, 339, 344, 359, 382, 415]}, "(ζ, ζ, 0)": {"ζ = 0": [0, 0, 0, 77, 77, 102, 145, 163, 184, 184, 184, 184, 233, 254, 254, 264, 280, 280, 298, 313, 313, 329, 329, 337], "ζ = 1/6*": [66, 73, 90, 95, 102, 105, 122, 138, 171, 175, 186, 201, 209, 231, 269, 280, 292, 301, 304, 306, 339, 353, 362, 373], "ζ = 1/4": [79, 93, 93, 97, 108, 116, 116, 130, 168, 172, 178, 183, 210, 225, 278, 297, 297, 300, 300, 304, 350, 371, 384, 405], "ζ = 1/3*": [66, 93, 93, 97, 115, 121, 121, 150, 161, 161, 179, 187, 187, 237, 286, 286, 296, 296, 303, 309, 363, 363, 406, 406], "ζ = 1/2": [89, 90, 91, 91, 111, 116, 118, 125, 150, 163, 180, 204, 204, 248, 261, 290, 292, 294, 299, 339, 344, 359, 382, 415]}, "(0, 0, ζ)": {"ζ = 0": [0, 0, 0, 77, 77, 102, 145, 163, 184, 184, 184, 184, 233, 254, 254, 264, 280, 280, 298, 313, 313, 329, 329, 337], "ζ = 1/8*": [15, 15, 24, 75, 75, 101, 148, 165, 184, 184, 184, 184, 234, 255, 255, 261, 279, 279, 300, 314, 314, 328, 328, 336], "ζ = 1/4*": [29, 29, 46, 71, 71, 97, 156, 168, 184, 184, 184, 184, 235, 255, 258, 258, 275, 275, 306, 316, 316, 327, 327, 333], "ζ = 3/8*": [42, 42, 64, 64, 65, 91, 165, 171, 184, 184, 184, 184, 238, 248, 261, 261, 271, 271, 314, 319, 319, 325, 325, 328], "ζ = 1/2": [54, 54, 54, 54, 80, 80, 171, 171, 184, 184, 184, 184, 242, 242, 266, 266, 266, 266, 321, 321, 322, 322, 322, 322]}}, "density_of_states": {"bin_width_cm-1": 25, "percent_of_modes": [0, 1, 3, 14, 10, 4, 9, 8, 5, 4, 5, 10, 9, 6, 6, 3, 1]}, "mean_frequency_cm-1": 216, "mean_frequency_by_element_cm-1": {"Mg": 244, "Pt": 102, "Si": 274}, "debye_temperature_of_the_mean_frequency_K": 414, "widest_gap_cm-1": 0, "zero_point_energy_meV_per_atom": 40.1, "vibrational_free_energy_meV_per_atom": {"50 K": 40, "100 K": 37, "200 K": 22, "298 K": -3, "600 K": -121, "1000 K": -335}, "vibrational_entropy_J_per_K_mol_atoms": {"50 K": 2.4, "100 K": 8.5, "200 K": 20.0, "298 K": 28.5, "600 K": 45.0, "1000 K": 57.5}, "isochoric_heat_capacity_J_per_K_mol_atoms": {"50 K": 5.3, "100 K": 12.7, "200 K": 20.0, "298 K": 22.5, "600 K": 24.3, "1000 K": 24.7}, "isochoric_specific_heat_at_298_K_J_per_g_K": 0.331, "mean_on_site_force_constant_N_per_m": {"Mg": 94, "Pt": 136, "Si": 139}, "rms_displacement_along_one_axis_at_298_K_Å": {"Mg": 0.093, "Pt": 0.07, "Si": 0.087}, "rms_displacement_along_one_axis_at_0_K_Å": {"Mg": 0.057, "Pt": 0.031, "Si": 0.052}, "rms_displacement_by_axis_at_298_K_Å": {"Mg": {"c": 0.085, "perpendicular to c": 0.097}, "Pt": {"c": 0.073, "perpendicular to c": 0.068}, "Si": {"c": 0.115, "perpendicular to c": 0.068}}}, "structure": {"cell": {"a": 4.274, "c": 8.521}, "sites": [["Mg", "4f", "1/3", "2/3", 0.5848], ["Pt", "2c", "1/3", "2/3", 0.25], ["Si", "2b", 0, 0, 0.25]], "relaxed_in": "r²SCAN", "starting_structure": "a measured one from the Crystallography Open Database"}, "ground_state": {"method": "r²SCAN", "program": "dft", "energy_above_hull_meV_per_atom": 0, "magnetic_order": "none"}, "notes_on_the_results": {"notes": ["The zone's boundary is listed only where a wave doubles the cell. The softest mode there has 79% of its kinetic energy on Pt and 11% on Mg, and moves the atoms mostly perpendicular to c. Pt moves furthest.", "The spectrum has no gap wider than 6 cm⁻¹."]}, "run_times": {"this_property": ["r²SCAN single point, 8 runs: from 15 s (8 atoms, 864 k-points) to 2.8 min (16 atoms, 432 k-points) on 4 vCPUs, summing to 11 min.", "r²SCAN single point (16 atoms, 432 k-points): 4 s on one H100 GPU.", "r²SCAN single point, 23 runs: from 30 s (16 atoms, 432 k-points) to 1.8 min (32 atoms, 216 k-points) on 16 vCPUs (AMD EPYC), summing to 28 min.", "phonopy, phonon spectrum and thermal properties from given force constants (8 atoms): 1 s on 4 vCPUs (AMD EPYC).", "phonopy, phonon density of states from given force constants (8 atoms): 2 s on 4 vCPUs (AMD EPYC).", "phonopy, phonon dispersion from given force constants (8 atoms): 2 s on 4 vCPUs (AMD EPYC).", "Together these used 8.2 vCPU-hours and 4 s of an H100."]}}